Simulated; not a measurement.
{"formula": "C24H26N4", "space_group": "P-1", "property": "electric field gradients and quadrupole couplings", "method": {"name": "r²SCAN+rVV10", "program": "dft", "known_error": "In our tests on 74 crystals, 83 quadrupole couplings of various elements lay typically 10% from the measured ones, and within 25% four times in five, though small ones can be far off."}, "notes": ["The gradients are for atoms at rest. Vzz is the tensor's principal value of largest size. A coupling is the size of eQVzz/h, for the isotope's tabulated quadrupole moment Q (Stone, IAEA, INDC(NDS)-0833, 2021). A site's number counts its element's sites in the structure's order.", "Our tests had no ²H, and no ¹⁴N in a molecule. Where water or a CH₃, NH₃ or NH₄ group turns, a measured coupling is an average, and can be far smaller.", "The remaining notes are on the crystal's structure and ground state.", "In a crystal of molecules, the gap in r²SCAN+rVV10 was typically 35 to 45% narrower than by G₀W₀ in our tests."], "caution": "Some of these results are doubtful; see the notes after them.", "values": {"sites": {"C1": {"Vzz_1e21_V_per_m2": 1.78, "asymmetry": 0.44}, "C2": {"Vzz_1e21_V_per_m2": 2.99, "asymmetry": 0.53}, "C3": {"Vzz_1e21_V_per_m2": 3.06, "asymmetry": 0.1}, "C4": {"Vzz_1e21_V_per_m2": 2.75, "asymmetry": 0.99}, "C5": {"Vzz_1e21_V_per_m2": 3.06, "asymmetry": 0.16}, "C6": {"Vzz_1e21_V_per_m2": 1.75, "asymmetry": 0.46}, "C7": {"Vzz_1e21_V_per_m2": 2.93, "asymmetry": 0.53}, "C8": {"Vzz_1e21_V_per_m2": -3.09, "asymmetry": 0.1}, "C9": {"Vzz_1e21_V_per_m2": -2.43, "asymmetry": 0.09}, "C10": {"Vzz_1e21_V_per_m2": 2.09, "asymmetry": 0.89}, "C11": {"Vzz_1e21_V_per_m2": 2.97, "asymmetry": 0.19}, "C12": {"Vzz_1e21_V_per_m2": 2.88, "asymmetry": 0.2}, "H1": {"Vzz_1e21_V_per_m2": 2.78, "asymmetry": 0.07, "isotope": "2H", "quadrupole_coupling_size_MHz": 0.192, "highest_NQR_line_MHz": 0.147}, "H2": {"Vzz_1e21_V_per_m2": 2.7, "asymmetry": 0.05, "isotope": "2H", "quadrupole_coupling_size_MHz": 0.187, "highest_NQR_line_MHz": 0.143}, "H3": {"Vzz_1e21_V_per_m2": 2.92, "asymmetry": 0.09, "isotope": "2H", "quadrupole_coupling_size_MHz": 0.202, "highest_NQR_line_MHz": 0.156}, "H4": {"Vzz_1e21_V_per_m2": 2.8, "asymmetry": 0.09, "isotope": "2H", "quadrupole_coupling_size_MHz": 0.193, "highest_NQR_line_MHz": 0.149}, "H5": {"Vzz_1e21_V_per_m2": 2.81, "asymmetry": 0.09, "isotope": "2H", "quadrupole_coupling_size_MHz": 0.194, "highest_NQR_line_MHz": 0.15}, "H6": {"Vzz_1e21_V_per_m2": 2.66, "asymmetry": 0.06, "isotope": "2H", "quadrupole_coupling_size_MHz": 0.184, "highest_NQR_line_MHz": 0.141}, "H7": {"Vzz_1e21_V_per_m2": 2.68, "asymmetry": 0.06, "isotope": "2H", "quadrupole_coupling_size_MHz": 0.185, "highest_NQR_line_MHz": 0.142}, "H8": {"Vzz_1e21_V_per_m2": 2.47, "asymmetry": 0.01, "isotope": "2H", "quadrupole_coupling_size_MHz": 0.17, "highest_NQR_line_MHz": 0.128}, "H9": {"Vzz_1e21_V_per_m2": 2.7, "asymmetry": 0.06, "isotope": "2H", "quadrupole_coupling_size_MHz": 0.186, "highest_NQR_line_MHz": 0.143}, "H10": {"Vzz_1e21_V_per_m2": 2.93, "asymmetry": 0.09, "isotope": "2H", "quadrupole_coupling_size_MHz": 0.202, "highest_NQR_line_MHz": 0.156}, "H11": {"Vzz_1e21_V_per_m2": 2.79, "asymmetry": 0.06, "isotope": "2H", "quadrupole_coupling_size_MHz": 0.193, "highest_NQR_line_MHz": 0.148}, "H12": {"Vzz_1e21_V_per_m2": 2.85, "asymmetry": 0.06, "isotope": "2H", "quadrupole_coupling_size_MHz": 0.197, "highest_NQR_line_MHz": 0.15}, "H13": {"Vzz_1e21_V_per_m2": 2.83, "asymmetry": 0.06, "isotope": "2H", "quadrupole_coupling_size_MHz": 0.196, "highest_NQR_line_MHz": 0.15}, "N1": {"Vzz_1e21_V_per_m2": -10.3, "asymmetry": 0.05, "Vzz_axis": "at 90° to its shortest bond (to C)", "isotope": "14N", "quadrupole_coupling_size_MHz": 5.09, "highest_NQR_line_MHz": 3.88}, "N2": {"Vzz_1e21_V_per_m2": -8.06, "asymmetry": 0.02, "Vzz_axis": "at 58° to its shortest bond (to C)", "isotope": "14N", "quadrupole_coupling_size_MHz": 3.98, "highest_NQR_line_MHz": 3.0}}}, "structure": {"cell": {"a": 7.476, "b": 7.639, "c": 9.391, "alpha": 101.61, "beta": 110.32, "gamma": 95.86}, "sites": [["C", "2i", -0.0003, -0.0017, 0.2073], ["C", "2i", 0.0494, 0.1732, 0.1974], ["C", "2i", 0.0941, 0.3584, 0.7651], ["C", "2i", 0.1014, 0.9457, 0.3451], ["C", "2i", 0.1734, 0.7269, 0.5017], ["C", "2i", 0.2473, 0.0826, 0.4663], ["C", "2i", 0.2815, 0.2539, 0.4437], ["C", "2i", 0.3232, 0.6071, 0.177], ["C", "2i", 0.3772, 0.7227, 0.1222], ["C", "2i", 0.4395, 0.8613, 0.0603], ["C", "2i", 0.4529, 0.0447, 0.1321], ["C", "2i", 0.4873, 0.8184, 0.9269], ["H", "2i", 0.0275, 0.7875, 0.9094], ["H", "2i", 0.0714, 0.3779, 0.8758], ["H", "2i", 0.1166, 0.0956, 0.8907], ["H", "2i", 0.0959, 0.4882, 0.7342], ["H", "2i", 0.1283, 0.5826, 0.4868], ["H", "2i", 0.153, 0.8046, 0.6046], ["H", "2i", 0.2357, 0.319, 0.7834], ["H", "2i", 0.2749, 0.5052, 0.2279], ["H", "2i", 0.3284, 0.7516, 0.5226], ["H", "2i", 0.3315, 0.057, 0.5772], ["H", "2i", 0.392, 0.3592, 0.5382], ["H", "2i", 0.4143, 0.0776, 0.234], ["H", "2i", 0.4788, 0.6771, 0.8716], ["N", "2i", 0.0614, 0.7755, 0.3599], ["N", "2i", 0.1878, 0.303, 0.3119]], "relaxed_in": "r²SCAN+rVV10", "starting_structure": "a measured one from the Crystallography Open Database"}, "ground_state": {"method": "r²SCAN+rVV10", "program": "dft", "energy_above_hull_meV_per_atom": 234, "magnetic_order": "none"}, "notes_on_the_results": {"notes": ["By Löwdin's projections, N1's p orbital along the axis of Vzz holds 1.61 electrons, and the two across it 1.16 each on average; N2's p orbital along the axis of Vzz holds 1.58 electrons, and the two across it 1.18 each on average. These counts move charge from anions to cations, so they compare only between sites with like neighbours, and to about 0.03 electron. In our tests such counts followed large changes of a gradient, but not always those of about 10%.", "Where the asymmetry is near 1, Vzz's sign and axis say little.", "The remaining notes are on the crystal's structure and ground state.", "Its volume ends 7% smaller than in the measured structure from which it began. The calculation leaves out thermal and zero-point expansion."]}, "run_times": {"this_property": ["r²SCAN+rVV10 single point with electric field gradients (54 atoms, 96 k-points): 19 s on 16 vCPUs (AMD EPYC).", "r²SCAN+rVV10 single point (54 atoms, 96 k-points): 28 s on 16 vCPUs (AMD EPYC).", "Together these used 13 vCPU-minutes."]}}